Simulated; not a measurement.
{"formula": "FrCrTe2", "space_group": "R3m", "property": "refractive index and optical absorption", "method": {"name": "r²SCAN+rVV10 by independent particles, moved to HSE06's gap, without excitons, local fields, phonons or spin–orbit coupling", "program": "dft", "known_error": "We have no test on magnets, and in our tests on 54 other crystals with direct gaps over 1.2 eV, it missed the refractive index measured below the gap by 3% on average."}, "notes": ["In a magnet one shift for all transitions is crude, and those within an ion's own shell, which colour many such crystals, are missing. If p, d or f levels of Te form a band edge, spin–orbit coupling mixes them, which can brighten a weak or forbidden transition, though not one that parity forbids.", "Spin–orbit coupling, which is left out, narrows the band gap by an estimated 0.32 eV, and may move the onsets by as much. A solar cell's efficiency could be far from this one.", "HSE06 can open a false gap in a magnetic chalcogenide, pnictide or intermetallic compound of V, Cr, Fe, Co or Ni that is really a metal, or make a real gap far too wide: in one of our tests three times the measured one.", "The onsets share the error of HSE06's gap. In our tests on 44 magnetic insulators of 3d metals, HSE06 missed the measured gap, mostly an edge of absorption, by 0.7 eV on average, and was usually too wide.", "The remaining notes are on the crystal's structure and ground state.", "Nearly all the compounds of Fr from which the hull is built are copies of like elements' compounds, so a missing competing phase is likelier than usual.", "Without a U, the gap in r²SCAN+rVV10 of a compound with moments on an open d shell can be several times too narrow.", "With spin–orbit coupling a gap in r²SCAN+rVV10 is usually too narrow, so it needn't be nearer the real one than the gap without.", "r²SCAN+rVV10 can choose the wrong magnetic order, or give one to a crystal that really has none."], "caution": "The crystal's structure or ground state is in some doubt; see the notes after the results.", "values": {"refractive_index_at_long_wavelengths": 3.06, "electronic_permittivity": 9.34, "refractive_index_at_589_nm": 3.2, "refractive_index_at_589_nm_by_polarisation": {"across c": 3.12, "along c": 3.4}, "birefringence_at_long_wavelengths": 0.272, "birefringence_at_589_nm": 0.278, "abbe_number": null, "onset_of_direct_absorption_at_1_per_μm_eV": 1.52, "onset_above_band_gap_eV": 0.46, "onset_of_direct_absorption_at_10_per_μm_eV": 1.58, "direct_absorption_at_589_nm_per_μm": 33, "efficiency_of_an_ideal_solar_cell_0.5_μm_thick_by_direct_absorption_percent": 19.6}, "structure": {"cell": {"a": 4.174, "c": 26.199}, "sites": [["Fr", "3a", 0, 0, 0], ["Cr", "3a", 0, 0, 0.1679], ["Te", "3a", 0, 0, 0.5552], ["Te", "3a", 0, 0, 0.7801]], "relaxed_in": "r²SCAN+rVV10", "starting_structure": "a guess, made by putting other elements into another crystal's structure, with its cell estimated from like compounds, by learned potentials and a fit to DFT's volumes"}, "ground_state": {"method": "r²SCAN+rVV10", "program": "dft", "energy_above_hull_meV_per_atom": 0, "magnetic_order": "antiferromagnetic", "kind_of_order_is_decided_in_this_method": false}, "notes_on_the_results": {"notes": ["Every transition is moved up by 0.27 eV, which makes the least direct gap 1.52 eV, as in HSE06. The band gap in HSE06 is 1.06 eV, and without phonons nothing is absorbed between the two.", "The transition across r²SCAN+rVV10's least direct gap is weak: its Kane energy 2|p|²/m is 0.64 eV, as a mean over polarisations (0.77 across c and 0.37 along c). The first transition at that point whose mean Kane energy is 1 eV or more lies 0.87 eV higher. But absorption is strong just above that gap, so the transition across the least direct gap doesn't describe the edge.", "Up to 9 eV, the mean ε₂, smoothed by 0.1 eV, has peaks of 9.7 at 1.9 eV, 8.1 at 3.5 eV, 7.9 at 4.9 eV and 5.7 at 6.2 eV.", "Light of 589 nm lies above the direct gap, so the index there is the real part of a complex one, which we haven't tested and which can change fast with the wavelength. The mean index doesn't rise from 656 nm to 486, where it is 3.57 and 2.86, so it has no Abbe number.", "Sunlight (AM1.5G) offers 45.1 mA/cm² above the band gap of 1.06 eV, of which a film 500 nm thick on a mirror, with no reflection at its front, absorbs 28.1 by direct transitions. With only the radiative loss of a perfect absorber with that gap, a film's efficiency would be 19.6%. With so indirect a gap a real film also absorbs with a phonon's help, as silicon does, and could be far more efficient.", "The remaining notes are on the crystal's structure and ground state.", "The magnetic order is undecided, since the lowest states are too close to rank with confidence.", "The gap depends on the order: in r²SCAN+rVV10 and on the same k-points, another state, with a net moment of 3.0 μB per formula unit, has a gap that is 0.10 eV narrower."]}, "run_times": {"this_property": ["HSE06 single point with band energies, 2 runs (8 atoms, 25 k-points, bands at 6 k-points, spin-polarised): 51 to 74 s each on 32 vCPUs (Intel Xeon).", "PBEsol+U single point, 6 runs (8 atoms, 16 k-points, spin-polarised): 13 to 20 s each on 4 vCPUs (Intel Xeon), summing to 1.7 min.", "PBEsol+U search for the lowest filling of the orbitals (8 atoms, 16 k-points, spin-polarised, light settings): 14 s on 4 vCPUs (Intel Xeon).", "r²SCAN+rVV10 single point with independent-particle optics, 2 runs (8 atoms, 196 k-points, spin-polarised): 3.1 min (1 k-point for the optics, 24 empty bands) and 24 min (56 empty bands, k·p interpolation between the k-points) on 4 vCPUs (Intel Xeon).", "Together these used 3.1 vCPU-hours."]}}